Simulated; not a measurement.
{"formula": "BaMgCuAs2", "space_group": "I-4m2", "property": "optical response and colour of a metal", "method": {"name": "r²SCAN", "program": "dft", "known_error": "In our tests on 21 metals, its reflectance near 633 nm missed the measured one by 4 percentage points in the median, but by 19 to 28 in copper, TiN and AuAl₂, and in an earlier test by 38 in VN."}, "notes": ["The spectrum is that of independent particles, without local fields or spin–orbit coupling. The free electrons' damping isn't calculated, but taken as 0.1 eV. The transitions between bands are smeared by 0.1 eV, and their lifetimes, which would smooth peaks and dips, are left out.", "A reflectance is a flat surface's at normal incidence, and the colour is that of its mirror reflection in daylight. They and ε are means over polarisations. The film is free-standing and has that mean ε, and the sunlight is AM1.5G. The sphere is far smaller than the wavelength, and a value for a range is a mean over photon energy.", "r²SCAN puts the filled d bands of Cu too high, so any transitions from them begin too low, in a true metal by some tenths of an eV.", "The lowest plasmon is taken as the first energy at which ε₁ rises through zero with an ε₂ under 2, or under 5 if that zero is sharp. The strongest peak of energy loss can lie far higher. Over 8 eV ε₁ often grazes zero, so the plasmon can be many eV wide, and another zero could have counted. Its energy hasn't been tested against measurement."], "structure": {"cell": {"a": 4.225, "c": 12.915}, "sites": [["Ba", "2a", 0, 0, 0], ["Mg", "2c", 0, 0.5, 0.25], ["Cu", "2d", 0, 0.5, 0.75], ["As", "4e", 0, 0, 0.3641]], "relaxed_in": "r²SCAN", "starting_structure": "a calculated one from the Alexandria database"}, "values": {"unscreened_plasma_energy_of_free_electrons_eV": 3.25, "polarisation_of_plasmon_and_onset": "none, as they are those of the mean ε", "lowest_plasmon_eV": 12.67, "interband_onset_eV": null, "reflectance_percent": {"450 nm": 31, "550 nm": 29, "633 nm": 29, "650 nm": 27}, "permittivity_at_633_nm": {"ε1": 6.9, "ε2": 5.1}, "interband_ε2": {"0.5 eV": 22, "0.75 eV": 11, "1 eV": 7.7, "1.25 eV": 4.0, "1.5 eV": 2.8, "2 eV": 5.1, "3 eV": 7.8, "5 eV": 10}, "colour_CIELAB": {"L*": 61, "a*": 2, "b*": -2, "C*": 3}, "sunlight_absorbed_by_an_opaque_piece_percent": 63, "daylight_through_a_10_nm_film_percent": 56, "width_of_hyperbolic_range_eV": 0.0, "absorption_of_a_small_sphere_in_water_um2_per_um3": {"400 to 700 nm": 9.5, "700 to 1350 nm": 14}, "mean_interband_ε2_from_800_to_2500_nm": 8.0}, "ground_state": {"method": "r²SCAN", "program": "dft", "energy_above_hull_meV_per_atom": 75, "magnetic_order": "none"}, "notes_on_the_results": {"notes": ["The free electrons' plasma energy is 3.25 eV (3.2 across c and 3.3 along c). The mean ε₁ first rises through zero at 1.35 eV, but with an ε₂ of 3.7 that is too damped to count as a plasmon. With such a loss a zero counts only if its width is under a fifth of its energy, and this one's width is 0.44 eV. The lowest zero that is sharp, or has little loss, is the plasmon at 12.67 eV. By axis, the lowest plasmons are: 1.27 eV across c and none under 8 eV (a zero at 1.47 eV is too damped) along c.", "Up to 8 eV, the mean ε₂ of the transitions between bands has local peaks of 12 at 3.9 eV and 12 at 4.8 eV. It is already over 1 at 0.3 eV, the lowest energy that is looked at, so no onset is given. A clear window, in which it stays under 1 just above the plasmon, is looked for only where the plasmon lies under 5 eV.", "At 633 nm, by axis, ε is 7.9 + 2.2i across c and 4.9 + 11i along c. Depending on the polarisation, it reflects 24% across c and 38% along c, a contrast of 15 points by the unrounded values.", "Between 0.5 and 5 eV, a small sphere of it in water absorbs with its most prominent peak at 1.13 eV, where its cross-section for each volume is 27 μm² per μm³ and ε is −2.5 + 3.0i for the polarisation that absorbs most. By 5 eV that cross-section has risen further, to 48. The sphere's plasmon needs ε₁ near −3.5 and a small ε₂.", "From 4.84 eV to 5.36 eV, ε₁ is negative for one polarisation and positive for another, and that is the widest of several such stretches. But to count as hyperbolic it has to be larger in size than ε₂ in both, and no such range is 0.05 eV wide. Within that stretch it comes nearest at 4.98 eV, where ε is −2.1 + 12i across c and 1.3 + 7.3i along c."]}, "run_times": {"this_property": ["r²SCAN single point with independent-particle optics (5 atoms, 512 k-points, 73 bands, k·p interpolation between the k-points): 57 s on 4 vCPUs (AMD EPYC)."]}}